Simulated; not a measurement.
{"formula": "SrMn3(BO3)4", "space_group": "C2", "property": "orbital make-up of the electronic states", "method": {"name": "r²SCAN+U (U = 1.7 eV on Mn), with Löwdin's projections of the states", "program": "our DFT code", "known_error": "In our tests on eleven compounds of Cr to Ni, VASP's U, which acts on other orbitals than our DFT code's, gave the d states 1 to 9 points more of the valence edge, in one made the lowest empty state another band's, and moved the d states' centre up by up to 0.4 eV and the anion's p down by up to 0.6 in the five where those were compared, while another choice of orbitals often changes a share by 10 to 60% of itself."}, "notes": ["Our DFT code projects the states on free atoms' orbitals, made orthogonal by Löwdin's method, and our own script averages over energy, so counts and shares are approximate.", "A shell's centre is the mean energy of the middle 80% of its filled states, over all its element's atoms, and its marks are the means around their 10% and 90% points. Its count includes its share of the bonds, so a formally empty shell has one too.", "What a shell has below the lowest energy that is counted, as in the 2s bands of N, O and F, is left out, so its count can be short.", "Energies are from the valence-band top, and states are counted down to −12 eV. A shell may have gaps between its marks, so its centre is a mean and needn't be a level. Weight in a distant band can pull a mark far out, and the centre too.", "The U lowers the filled states of the shell that it acts on and raises the empty ones, so these figures depend on its size.", "The shares of the highest filled and the lowest empty state are means over any states that are degenerate with them. Those within 0.3 eV can differ, since a flatter band nearby can outweigh that state.", "The rest of the states lies in shells that aren't named, such as most elements' outer s, or in no orbital, as between the atoms. Most metals' empty p shells aren't projected on, so their neighbours' counts and shares take in part of that weight.", "The empty d shell of Sr is projected on for the shares, and not for the counts.", "The d shell of Sr is wide enough to take in part of the neighbours' states, so its weight in the filled states can be too high.", "The remaining notes are on the crystal's structure and ground state.", "In our tests on oxides, the gap in r²SCAN with a U missed measured ones by 0.5 eV on average, and was about as often too wide as too narrow.", "r²SCAN+U can choose the wrong magnetic order, or give one to a crystal that really has none.", "With a U, an order of the d orbitals can distort a crystal far more than it really does."], "caution": "The crystal's structure or ground state is in some doubt; see the notes after the results.", "values": {"filled_shells": {"Mn 3d": {"electrons_per_atom": 4.8, "centre_eV": -4.68, "lower_mark_eV": -7.3, "upper_mark_eV": -1.8}, "B 2p": {"electrons_per_atom": 1.0, "centre_eV": -6.02, "lower_mark_eV": -7.5, "upper_mark_eV": -3.5}, "O 2p": {"electrons_per_atom": 5.0, "centre_eV": -4.46, "lower_mark_eV": -7.8, "upper_mark_eV": -2.0}}, "shares_within_0.3_eV_of_the_valence_band_top_percent": {"O 2p": 54, "Mn 3d": 40, "B 2p": 1, "the rest": 5}, "shares_within_0.3_eV_of_the_conduction_band_bottom_percent": {"Mn 3d": 49, "O 2p": 43, "B 2p": 2, "the rest": 6}, "shares_of_the_highest_filled_state_percent": {"O 2p": 57, "Mn 3d": 38, "B 2p": 2, "the rest": 3}, "shares_of_the_lowest_empty_state_percent": {"Mn 3d": 47, "O 2p": 45, "B 2p": 2, "the rest": 5}, "other_spins_edge_below_the_valence_band_top_eV": 1.5, "other_spins_edge_above_the_conduction_band_bottom_eV": 2.19, "top_and_bottom_have_opposite_spins": false}, "structure": {"cell": {"a": 7.526, "b": 9.411, "c": 6.137, "beta": 112.63}, "sites": [["Sr", "2a", 0, 0, 0], ["Mn", "2a", 0, 0.4336, 0], ["Mn", "4c", 0.2196, 0.7619, 0.5458], ["B", "2b", 0, 0.0449, 0.5], ["B", "2b", 0, 0.4831, 0.5], ["B", "4c", 0.2174, 0.7124, 0.0582], ["O", "2b", 0, 0.6274, 0.5], ["O", "2b", 0, 0.8955, 0.5], ["O", "4c", 0.0615, 0.4093, 0.3455], ["O", "4c", 0.1099, 0.1097, 0.3986], ["O", "4c", 0.1747, 0.7898, 0.216], ["O", "4c", 0.1915, 0.5682, 0.0273], ["O", "4c", 0.198, 0.2792, 0.083]], "relaxed_in": "r²SCAN+U (U = 1.7 eV on Mn)", "starting_structure": "a calculated one from the Alexandria database"}, "ground_state": {"method": "r²SCAN+U", "program": "our DFT code", "energy_above_hull_meV_per_atom": 62, "magnetic_order": "ferromagnetic"}, "notes_on_the_results": {"notes": ["The remaining notes are on the crystal's structure and ground state.", "The crystal's relaxation began in space group R32 with 20 atoms in the primitive cell, and didn't keep that symmetry.", "The gap depends on the magnetic order: on the k-points of the final runs in r²SCAN+U, an order with opposed spins at +6.1 meV per Mn has a gap of about 0.4 eV, where the given order has none.", "The electrons with a U may settle in several states, and this is the lowest that a search found in this cell."]}, "run_times": {"this_property": ["Our DFT code, r²SCAN+U single point with density of states, 2 runs (40 atoms, 144 k-points, 500-point k-mesh for the density of states, spin-polarised): 12 min each on 16 vCPUs (AMD EPYC).", "Of these, the runs added for the analysis of the shells (methods run: r²SCAN+U) used 3.3 vCPU-hours.", "Of these, the runs added for the analysis of the band edges (methods run: r²SCAN+U) used 3.2 vCPU-hours.", "A calculation may also rest on runs that weren't added for it."]}}